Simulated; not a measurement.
{"property": "core-level binding energies and their shifts (XPS)", "surface": "bare monoclinic ZrO₂(-111)", "species": "AsH3 (arsine), adsorbed whole. Its As is bonded to 1 Zr of the surface.", "structure_from": "r²SCAN+rVV10 in our DFT code relaxed it, after a search with a learned potential. It's the lowest structure found in which the adsorbate stays whole, and its reactions, which may lead lower, weren't searched for. In that functional it lies at -0.59 eV from the clean slab and the free adsorbate.", "series": ["Core levels after adsorption of the hydrides of Ge, As, Se and Br on bare monoclinic ZrO₂(-111), changing the element", "Core levels after adsorption of the hydrides of group 15 on bare monoclinic ZrO₂(-111), changing the element", "Core levels after adsorption of the compounds MH3 on bare monoclinic ZrO₂(-111), changing the central atom M", "Core levels after adsorption of AsH3 on bare oxides, changing the oxide", "Core levels after adsorption of AsH3 on monoclinic ZrO₂(-111), changing how the surface is ended"], "slab": "The slab was cut from the bulk crystal, with 3 trilayers, of which the lowest is held. Its back is bare and relaxed. Here its cell has 72 O, 36 Zr, As and 3 H in all, on 1.33 nm², which makes 0.75 of the added species per nm².", "definition": "A binding energy is the energy that takes one electron out of that atom's core shell, with the other electrons relaxed and the nuclei held, as in the main line of an X-ray photoelectron spectrum (XPS). It counts from the clean face's vacuum level, with the substrate's own lines held where they are on the clean face, as spectra are aligned in practice. A measured spectrum counts from the sample's Fermi level, and so lies several eV lower, so it's the distances between the lines here, the substrate's included, that compare with one. A shift is this line less the other, so that a positive one is a higher binding energy. Its initial-state part is the change in the depth of the shell's Kohn–Sham level without a hole, and its final-state part is the rest, which is negative where the hole is better screened. Satellites, multiplets and vibrations are left out.", "method": "Plane-wave PAW DFT in VASP 6.6.1, in r²SCAN, HSE06 and PBEsol, all on that one structure, with a cutoff of 450 eV, real-space projectors, Gaussian smearing of 0.05 eV, the Γ point, and the Coulomb kernel cut off across the vacuum. The PAW files are O, Zr_sv, As_GW and H. Each energy is the difference of two self-consistent total energies, with and without the hole (ΔSCF). The hole is spherical and has no spin, and the rest of the core is frozen. The runs have no spin. The electron leaves the slab. Our own classical correction turns the thin slab, with a hole in every cell, into a thick solid with one hole. It treats the hole as a charge in a layered dielectric (after Komsa and Pasquarello, Phys. Rev. Lett. 110, 095505, 2013), whose permittivity is the slab's own answer to a field in r²SCAN. With a hole the bands' fillings are held, with few or no empty bands, so VASP's warnings of too few bands and of their order are expected. The energy is minimised until a step gains under 3 meV, or for at most 16 steps (twice, if those still gain over 30), in PBEsol from the ground state's orbitals, and then in each other functional from the last one's. That aims at the state which grows out of the ground state, though where the hole pulls an empty level down, electrons can drift into it. Charges are Bader's, from critic2, and count the hole's own. They're only a rough guide to a shift, since a hole makes its atom's basin swell, and the border between two atoms of one element moves easily. So a species' gain of Bader electrons overstates what the hole draws from the slab, most of all where its atom is bonded to the surface. A bond here is a distance within about 0.4 Å of the sum of two covalent radii.", "scale": "The calculation gives only differences, so each functional is made to match one measured line of each element, which no shift depends on: As 3d5/2 at 41.7 eV from the Fermi level in arsenic (as given by the X-Ray Data Booklet), with HSE06 made to match r²SCAN on AsH3 gas instead; Zr 3d5/2 at 178.8 eV from the Fermi level in zirconium (as given by the X-Ray Data Booklet), with HSE06 made to match r²SCAN on ZrCl4 gas instead; O 1s at 539.9 eV in H2O gas (as given by Ozaki et al., 2016). ", "known_errors": "Our lab check was on OH, water and small molecules on oxides, half of them on TiO₂. r²SCAN missed 14 measured shifts between two lines of one element in one sample by 0.30 eV on average, or 11% of their mean size (HSE06 by 0.31 eV and PBEsol by 0.29 eV), and by 1.1 at most, and had the right sign in 14 of the 14 of 0.2 eV or more. It missed 4 distances between lines of unlike elements by 0.34 eV on average, or 0.16% (HSE06 by 0.26 eV and PBEsol by 0.53 eV), and by 0.5 at most. That met our own marks. It had no case like this one, with such a species on this sort of substrate, so these values' errors may be larger. A transition metal's own line in a compound is less sure: r²SCAN missed 6 measured shifts of Ti, Cr, Fe and Co between gases by 0.45 eV on average, or 18% (HSE06 by 0.30 eV). The scale of As and Zr is set in a metallic crystal, and carries over to other materials less well. On such scales r²SCAN's binding energies of gases were off from measurements by -0.1 to +0.1 eV for Sn, -1.2 to -0.3 eV for Ti, -1.1 to -0.3 eV for Cr, +0.3 to +0.4 eV for Fe and +0.2 to +0.9 eV for Co (at most 0.3%), and no other element was tested. A distance between such a line and another element's has that error too, and shifts between like compounds should be surer. On the molecules by which we chose the PAW files, r²SCAN's shifts differed on average from those of all-electron PySCF, whose whole core relaxes, by 0.07 eV for As (3%; 3 molecules; 0.03 eV in the final-state part alone), 0.05 eV for Zr (2%; 4 molecules; 0.05 eV in the final-state part alone) and 0.03 eV for O (2%; 8 molecules; 0.05 eV in the final-state part alone). In tests on a few insulators and semiconductors, a line moved by 0.03 eV on average and 0.16 at most with the holes twice as far apart, at the same coverage (21 holes, in PBEsol); by 0.03 eV on average and 0.10 at most with a thicker slab (9 holes, in PBEsol); by 0.01 eV on average and 0.08 at most with a finer k-mesh (15 holes, in PBEsol); by 0.03 eV on average and 0.13 at most with a cutoff of 600 eV and exact projectors (9 holes, in r²SCAN). Between our thin slabs of one compound, the distance of the substrate's own lines from each other varies by up to about 0.4 eV (0.7 in SrTiO₃). No shift of a surface species from a free molecule was checked against measurements, and such a one also has the error of the face's vacuum level. The lines are for this coverage, and include the field of the species in the other cells. In three PBEsol tests outside metals, a quarter of the coverage moved a line by 0.14 to 0.37 eV, or 14 to 27% of the species' change to the vacuum level. A line also depends on its structure: bonds 0.02 Å shorter moved one molecule's Hf 4f by 0.22 eV.", "substrate": {"about": "Its own lines are of a hole on one atom near the clean slab's middle, which is only 4 Å under its outermost atoms, moved by their initial-state shifts to the mean of that element's atoms there.", "binding_energy_eV": {"Zr 3d5/2": {"r²SCAN": 186.73, "HSE06": 186.76, "PBEsol": 186.43}, "O 1s": {"r²SCAN": 535.15, "HSE06": 535.18, "PBEsol": 535.34}}, "standard_deviation_of_those_atoms'_levels_in_r²SCAN_eV": {"Zr": 0.09, "O": 0.29}, "electronic_permittivity_in_the_slab's_middle_in_r²SCAN": 4.9, "change_of_the_vacuum_level_from_the_clean_face's_in_r²SCAN_eV": -0.36}, "lines": [{"line": "As 3d5/2", "atom": "As1", "which_is": "As in AsH3, bonded to 3 H, and to Zr of the surface", "atoms_like_it_with_itself": 1, "bond_lengths_ang": {"H": [1.5, 1.51, 1.51], "surface Zr": [3.02]}, "height_over_the_clean_face's_outermost_heavy_atom_ang": 1.8, "binding_energy_eV": {"r²SCAN": 48.41, "HSE06": 48.47, "PBEsol": 48.3}, "shifts": [{"from": "free AsH3's As bonded to 3 H", "eV": {"r²SCAN": -0.54, "HSE06": -0.48, "PBEsol": -0.6}, "initial-state_part_in_r²SCAN_eV": 0.95, "final-state_part_in_r²SCAN_eV": -1.49}], "in_r²SCAN": {"bader_charge_without_and_with_the_hole_e": [0.7, 0.56], "species'_gain_of_bader_electrons_with_the_hole": 0.16, "correction_for_the_hole's_images_already_included_eV": 2.65}}, {"line": "Zr 3d5/2", "atom": "Zr2", "which_is": "surface Zr bonded to 6 O, and to As of the species", "atoms_like_it_with_itself": 1, "bond_lengths_ang": {"O": [2.06, 2.09, 2.12, 2.18, 2.24, 2.27], "species As": [3.02]}, "height_over_the_clean_face's_outermost_heavy_atom_ang": -1.1, "binding_energy_eV": {"r²SCAN": 186.86, "HSE06": 186.9, "PBEsol": 186.53}, "shifts": [{"from": "the substrate's own line", "eV": {"r²SCAN": 0.13, "HSE06": 0.13, "PBEsol": 0.11}, "initial-state_part_in_r²SCAN_eV": 0.15, "final-state_part_in_r²SCAN_eV": -0.02}], "in_r²SCAN": {"bader_charge_without_and_with_the_hole_e": [2.61, 2.63], "correction_for_the_hole's_images_already_included_eV": 2.2}}], "agreement_of_the_functionals": {"shifts_whose_sign_they_agree_on": 2, "shifts_whose_sign_they_disagree_on": 0, "their_mean_span": "0.07 eV, or 22% of the shifts' mean size"}, "clean_face's_top_atoms'_binding_energies_in_r²SCAN_eV": ["Zr bonded to 6 O, 1.4 Å deep: 186.75", "Zr bonded to 7 O, 1.4 Å deep: 186.50"], "structure": {"about": "In Å, with z along the outward normal. The atoms with lines are numbered, and the rest of the species and the slab's nearest atoms follow.", "cell_ang": [[11.97, 0.0, 0.0], [-4.981, 11.115, 0.0], [0.0, 0.0, 22.0]], "atoms": ["As1 0.00 0.00 0.00", "Zr2 -0.84 -0.34 -2.88", "H -0.34 -0.93 1.15", "H 1.49 -0.03 0.24", "H -0.24 1.28 0.76", "O -0.79 -0.72 -4.91", "O -2.04 -1.92 -2.22", "O 1.19 0.23 -3.02", "O 0.42 -2.11 -2.68", "O -2.88 0.11 -3.71", "O -1.46 1.77 -2.32", "O 1.28 2.68 -1.78", "Zr -3.91 -1.80 -3.21", "Zr -2.54 0.18 -5.82", "Zr 2.34 -1.58 -3.23", "Zr -0.88 -3.80 -2.68", "Zr -3.32 2.14 -3.22"]}, "run_times": ["the ground state of a slab in VASP, in PBEsol and then r²SCAN and then HSE06, with its answer to a field (112 atoms): 2,378 s on 16 vCPUs (AMD EPYC).", "a core hole of a slab in VASP, in PBEsol and then r²SCAN and then HSE06, 2 runs (112 atoms): 1,597 to 2,030 s each on 16 vCPUs (AMD EPYC)."]}